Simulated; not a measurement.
{"formula": "Pd7P3", "space_group": "R-3", "property": "surface energy and work function", "of": {"face": "(3 2 -5 1)", "termination": "Pd (out of Pd2P2), with PdP2 (out of Pd2P2) at 1.16 Å and P at 1.37 Å beneath it as cut"}, "method": {"name": "r²SCAN on a slab", "program": "dft"}, "notes": ["The cut isn't flat, but goes round some atoms.", "The cut breaks 28.3 Pd–Pd (2.76 to 3.09 Å) and 15.3 Pd–P (2.30 to 2.75 Å) bonds per nm², for the two new faces together.", "The slab is bare and stoichiometric. A learned potential (PET-OMat) chose its cut and starting positions, from which r²SCAN relaxed it."], "caution": "Some of these results are doubtful; see the notes after them.", "structure": {"cell": {"a": 11.983, "c": 7.127}, "sites": [["Pd", "6c", 0, 0, 0.1987], ["Pd", "18f", 0.0306, 0.2364, 0.3819], ["Pd", "18f", 0.072, 0.5735, 0.6516], ["P", "18f", 0.0089, 0.1931, 0.7177]], "relaxed_in": "r²SCAN", "starting_structure": "a measured one from the Crystallography Open Database", "slab": {"atoms": 100, "thickness_A": 11.3, "surface_cell": {"a": 7.32, "b": 18.01, "gamma": 96.8}}}, "values": {"surface_energy_J_per_m2": null, "work_function_eV": null}, "ground_state": {"method": "r²SCAN", "program": "dft", "energy_above_hull_meV_per_atom": 5, "magnetic_order": "none"}, "notes_on_the_results": {"notes": ["More than 3.5 Å below the face, neighbouring atoms move 0.5 Å against each other as the slab relaxes, so it may no longer be a piece of this crystal. So its figures are unreliable, and none is given as a value.", "The remaining notes are on the crystal's structure and ground state.", "The crystal's relaxation began in space group R3 with 20 atoms in the primitive cell, and ended within 0.03 Å of the higher symmetry of space group R-3."], "on_the_method": {"known_error": "None applies, since it gives no value."}}, "run_times": {"this_property": ["The learned potential PET-OMat, first guess at the structure, which DFT may not use (20 atoms): 9 s on 4 vCPUs (Intel Xeon).", "The learned potential PET-OMat, screening and relaxations of candidate slabs, 5 runs: from 1.7 min (at most 112 atoms, 1 face) to 7.7 min (at most 112 atoms, 14 faces) on 16 vCPUs (AMD EPYC), summing to 16 min.", "r²SCAN relaxation in a fixed cell, 6 runs (cell with vacuum): from 82 s (40 atoms, 30 k-points, 5 steps) to 11 min (100 atoms, 10 k-points, 13 steps) on 16 vCPUs (Intel Xeon), summing to 25 min.", "r²SCAN single point, 9 runs: from 1.7 min (40 atoms, 64 k-points, cell with vacuum) to 7.6 min (100 atoms, 24 k-points, cell with vacuum) on 16 vCPUs (Intel Xeon), summing to 30 min.", "Together these used 19 vCPU-hours.", "These runs were for 6 cuts of its faces together."]}}